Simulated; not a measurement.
{"material": "amorphous SiO₂", "defect": "Eu in place of Si", "method": "These results are calculated by density functional theory, in the hybrid HSE06 unless a key names another functional. The film is modelled by 6 periodic cells, with no surface, which were chosen from 12 for a low energy, a wide gap and few dangling bonds. First the learned potential PET-MAD-S 1.6 quenched them from the melt at about 80 K/ps, with springs to keep hot anions from pairing. r²SCAN then aged each by keeping whichever of over 100 local disturbances lowered it, and r²SCAN+rVV10 relaxed it to zero stress. Plain r²SCAN then relaxed its atoms once more. Each site is a random Si atom of a cell. The film only relaxes about the defect, and isn't melted or annealed with it, so an impurity that was there during growth may be bonded otherwise. Our plane-wave PAW DFT code relaxed each charge at fixed volume and spin, first in r²SCAN (500 eV) from distorted starts and from the neighbouring charges' structures, and then in HSE06 (450 eV) from the best of those, at the k-point (¼, ¼, ¼), with Γ too for the band edges. Spin–orbit coupling and zero-point motion are left out. Charged cells have Kumagai and Oba's correction, and vertical levels that of Gake et al., both in our own code, with the film's dielectric constants from perturbation theory in r²SCAN, at Γ in one to three of its cells.", "known_error": "In our tests, mostly on vacancies, H and main-group guests in oxides and nitrides, a site's thermodynamic level in HSE06 moved by 0.05 eV in VASP at the same structures (root mean square), by 0.2 in a cell four times as large, and by 0.2 with 60% more starts, which moved a mean of six sites by 0.1. Most hardly moved, and a few by 1 eV or more. Those starts moved HSE06's vertical levels by 0.4 eV, and formation energies in both HSE06 and r²SCAN by 0.2, apart from two sites in Si₃N₄. Where we compared them, HSE06's gaps of such cells lay from about 1.5 eV under measured ones (SiO₂ and AlN) to about 1 over (Nb₂O₅), so whether a level near an edge is in a real film's gap isn't settled.", "check_against_measurements": "In HSE06, eleven vertical levels in amorphous oxides were 0.9 eV from measured absorption, photoemission and detrapping energies (root mean square), which misses our bar of 0.6, though an absorption also has the attraction that these leave out. The error in a change was 1.2 eV, against 2.1 for predicting none. HSE06's thermodynamic levels in two silicate glasses failed against redox potentials in melts: under 80% of pairs were in order, and changes were worse than predicting none. A melt compensates each charge and these cells don't, and the errors follow the defect's charge, by about 1 eV for each unit.", "warnings": ["Where a relaxed state has an unpaired hole on the film's anions, its spin was only tried parallel to the 4f shell's.", "Some of these results are doubtful; see the notes after them."], "definitions": "A level is the Fermi level at which two relaxed charges are equal in energy, whatever barrier lies between them. A vertical level keeps the atoms of its first charge, and has no attraction between electron and hole. Each method's edges are its own highest filled and lowest empty levels of the same cell with nothing added. They can be tail states, and they and the film's own traps can lie on the miscoordinated atoms that a fast quench leaves. U is the level at which a charge gains an electron less that at which it loses one. It is given only at sites where every carrier is on or beside the defect, and the spin on the Eu changes in both steps with no bond between anions made or broken, so its mean needn't be the difference of the mean levels. A carrier counts as spread if under about half of it lies in a sphere of 15 atoms' volume. So small a cell can't hold a shallow, hydrogen-like state. A state with no unpaired electron is spin-restricted. Each method has its own state of each charge, which is the lowest that it found, except that one with a spread carrier has to be 0.7 eV lower to count, and one with a carrier trapped elsewhere 0.5 eV. Charges that weren't tried can be lower, as the film itself can trap further carriers. A bond is any contact within 0.45 Å of the covalent radii's sum that no third atom bridges at over 80°. Formation energies have the Fermi level at the method's own valence edge, and exchange atoms with distorted bcc Eu and Si. They leave out what the glass itself gained, where undoing the defect shows a gain. If the Eu held all the change, its formal valence would be the charge plus 4. An atom's spin or share is that in its Voronoi cell.", "charges_tried": ["0", "−1", "−2"], "site": "2 of 6", "place_angstrom": [10.93, 7.91, 6.2], "bonds_of_the_Si_that_was_there_in_r2scan": "O at 1.61, O at 1.62, O at 1.62, O at 1.63 Å", "the_host_cells_atoms_by_number_of_bonds_in_r2scan": {"O": {"2": 72}, "Si": {"4": 36}}, "structure_before_relaxing_made_from_the_r2scan_host": {"lattice_angstrom": [[11.727, 0.015, -0.007], [0.015, 11.403, 0.171], [-0.007, 0.171, 11.573]], "positions_angstrom": {"O1": [3.82, 2.45, 1.67], "O2": [4.86, 1.62, 11.24], "O3": [5.85, 9.45, 1.54], "O4": [7.17, 10.68, 3.38], "O5": [0.85, 3.22, 7.81], "O6": [8.36, 8.76, 2.03], "O7": [6.43, 3.31, 5.99], "O8": [9.11, 4.17, 11.43], "O9": [11.18, 3.27, 10.03], "O10": [3.22, 9.47, 1.35], "O11": [8.32, 3.77, 4.19], "O12": [1.16, 5.36, 11.24], "O13": [7.91, 1.78, 7.53], "O14": [8.79, 6.46, 0.84], "O15": [11.63, 5.28, 2.88], "O16": [5.78, 6.83, 11.23], "O17": [3.09, 5.37, 9.44], "O18": [7.32, 2.04, 10.7], "O19": [3.64, 5.29, 0.4], "O20": [8.17, 5.28, 6.36], "O21": [9.35, 11.15, 6.89], "O22": [2.46, 0.52, 0.26], "O23": [4.16, 6.84, 4.23], "O24": [1.59, 3.27, 2.78], "O25": [9.71, 1.6, 11.51], "O26": [4.35, 0.02, 2.32], "O27": [10.11, 4.2, 7.78], "O28": [1.82, 3.36, 5.32], "O29": [9.74, 2.1, 5.67], "O30": [3.39, 2.97, 7.4], "O31": [10.5, 1.63, 8.13], "O32": [2.71, 7.66, 7.98], "O33": [7.91, 6.12, 9.99], "O34": [2.26, 5.29, 6.94], "O35": [10.15, 9.5, 11.03], "O36": [11.37, 3.28, 1.02], "O37": [10.45, 6.17, 10.46], "O38": [9.48, 6.71, 3.33], "O39": [6.07, 1.78, 3.05], "O40": [0.41, 8.67, 6.94], "O41": [2.91, 10.07, 10.35], "O42": [8.49, 11.21, 10.05], "O43": [2.39, 10.21, 7.74], "O44": [5.48, 5.63, 2.1], "O45": [10.49, 5.0, 5.21], "O46": [3.56, 0.79, 8.89], "O47": [9.61, 8.83, 5.98], "O48": [8.69, 1.38, 3.32], "O49": [3.83, 4.37, 3.79], "O50": [10.86, 8.05, 1.54], "O51": [5.88, 4.16, 11.47], "O52": [2.65, 8.63, 5.55], "O53": [0.72, 6.24, 8.84], "O54": [0.58, 7.9, 10.9], "O55": [0.8, 9.96, 0.5], "O56": [4.88, 9.89, 8.46], "O57": [7.2, 9.56, 7.13], "O58": [11.51, 7.32, 4.8], "O59": [6.25, 5.4, 4.52], "O60": [7.83, 11.16, 0.94], "O61": [7.63, 8.71, 10.56], "O62": [7.03, 0.81, 5.27], "O63": [10.34, 6.71, 7.13], "O64": [10.8, 2.86, 3.47], "O65": [5.33, 1.24, 7.14], "O66": [3.54, 1.84, 4.09], "O67": [5.32, 2.93, 9.14], "O68": [4.46, 9.29, 3.81], "O69": [5.12, 8.33, 6.26], "O70": [9.31, 9.15, 8.58], "O71": [6.15, 7.63, 8.66], "O72": [2.7, 3.19, 10.94], "Si73": [8.33, 0.85, 11.11], "Si74": [0.28, 6.41, 10.38], "Si75": [0.06, 3.68, 2.53], "Si76": [5.88, 2.74, 10.65], "Si77": [4.47, 9.85, 2.3], "Si78": [10.8, 6.07, 4.03], "Si79": [5.82, 8.86, 7.63], "Si80": [11.47, 8.79, 0.22], "Si81": [9.37, 1.3, 7.03], "Si82": [6.67, 1.8, 6.49], "Si83": [3.46, 10.57, 8.91], "Si84": [10.33, 3.1, 11.4], "Si85": [8.88, 9.63, 10.06], "Si86": [6.84, 7.34, 10.1], "Si87": [11.11, 3.1, 8.43], "Si88": [3.4, 1.83, 0.23], "Si89": [8.82, 9.66, 7.13], "Si90": [2.02, 8.8, 7.04], "Si91": [7.33, 9.98, 1.93], "Si92": [4.92, 5.55, 3.63], "Si93": [2.36, 10.31, 0.25], "Si94": [4.12, 8.26, 4.99], "Si95": [4.49, 1.52, 2.82], "Si96": [7.23, 0.81, 3.68], "Si97": [7.3, 4.45, 5.26], "Si98": [9.41, 2.56, 4.17], "Si99": [9.04, 5.75, 11.09], "Si100": [2.69, 3.24, 3.97], "Si101": [2.24, 6.15, 8.3], "Si102": [2.64, 4.81, 10.9], "Si103": [4.38, 2.0, 8.19], "Si104": [9.36, 7.51, 1.93], "Si105": [5.25, 5.38, 0.51], "Si106": [9.77, 5.28, 6.65], "Si107": [2.07, 3.68, 6.87], "Eu108": [10.93, 7.91, 6.2]}}, "gap_in_hse06_ev": 7.51, "gap_in_r2scan_ev": 6.36, "levels": [{"charges": "0/−1", "above_valence_edge_in_hse06_ev": 2.54, "below_conduction_edge_in_hse06_ev": 4.97, "above_valence_edge_in_r2scan_ev": 1.81, "notes_on_hse06": ["Here the spin changes on the atoms beside the Eu, and hardly on the Eu itself."]}, {"charges": "−1/−2", "above_valence_edge_in_hse06_ev": 6.92, "below_conduction_edge_in_hse06_ev": 0.59, "above_valence_edge_in_r2scan_ev": 5.8}], "vertical_levels": [{"from_charge": "0", "to_charge": "−1", "above_valence_edge_in_hse06_ev": 4.51, "below_conduction_edge_in_hse06_ev": 3.0}, {"from_charge": "−1", "to_charge": "0", "above_valence_edge_in_hse06_ev": 1.08, "below_conduction_edge_in_hse06_ev": 6.43}, {"from_charge": "−1", "to_charge": "−2", "above_valence_edge_in_hse06_ev": 8.1, "below_conduction_edge_in_hse06_ev": -0.59, "notes_on_hse06": ["Here it lies within the conduction band."]}, {"from_charge": "−2", "to_charge": "−1", "above_valence_edge_in_hse06_ev": 5.62, "below_conduction_edge_in_hse06_ev": 1.89}], "states_in_hse06": [{"charge": "0", "unpaired_electrons": 7, "carriers": "on or beside the defect", "lowest_of_the_charges_tried_at_fermi_levels": "below 2.54 eV", "formation_energy_in_r2scan_ev": 3.75, "bonds_of_the_added_Eu": "O at 2.07, O at 2.13, O at 2.22, O at 2.38, O at 2.99 Å", "atoms_with_most_spin": [{"atom": "Eu108", "spin": 6.01}, {"atom": "O63", "spin": 0.65, "from_the_added_atom_angstrom": 2.4, "bonds": "Si at 1.65, Eu at 2.38 Å"}, {"atom": "O47", "spin": 0.31, "from_the_added_atom_angstrom": 2.2, "bonds": "Si at 1.61, Eu at 2.22 Å"}], "unpaired_electrons_tried_in_either_method": [7], "starts": {"HSE06": 3, "r²SCAN": 9}, "largest_force_ev_per_angstrom": 0.011, "relaxed_positions_of_atoms_that_moved_over_0.15_angstrom": {"O5": [1.0, 3.23, 7.84], "O7": [6.66, 3.2, 6.05], "O9": [11.05, 3.22, 9.82], "O11": [8.41, 3.61, 4.12], "O13": [8.12, 1.51, 7.43], "O15": [11.38, 5.04, 2.45], "O20": [8.29, 5.26, 6.16], "O21": [9.57, 10.86, 6.76], "O23": [4.32, 6.76, 4.46], "O25": [9.7, 1.52, 11.38], "O26": [4.24, -0.03, 2.43], "O27": [10.31, 4.24, 7.5], "O29": [9.84, 1.79, 5.44], "O30": [3.53, 3.0, 7.32], "O31": [10.7, 1.58, 7.84], "O36": [11.53, 2.97, 0.79], "O38": [9.66, 6.84, 3.37], "O40": [0.58, 8.96, 6.99], "O43": [2.64, 10.34, 7.69], "O45": [10.64, 4.95, 4.99], "O47": [9.03, 8.46, 6.0], "O48": [8.61, 1.23, 3.18], "O56": [4.94, 9.9, 8.71], "O57": [7.14, 9.78, 7.35], "O58": [12.09, 7.0, 4.22], "O59": [6.29, 5.14, 4.42], "O63": [10.35, 6.85, 6.78], "O64": [10.78, 2.61, 3.22], "O65": [5.47, 1.23, 7.24], "O68": [4.5, 9.14, 3.74], "O69": [5.17, 8.48, 6.34], "Si75": [0.04, 3.46, 2.31], "Si78": [11.02, 5.94, 3.75], "Si81": [9.56, 1.06, 6.84], "Si82": [6.81, 1.67, 6.5], "Si84": [10.36, 2.99, 11.26], "Si87": [11.18, 3.08, 8.23], "Si89": [8.71, 9.51, 7.17], "Si90": [2.15, 8.93, 7.08], "Si97": [7.41, 4.32, 5.18], "Si98": [9.43, 2.36, 4.0], "Si106": [9.88, 5.32, 6.38], "Eu108": [11.14, 8.55, 5.32]}}, {"charge": "−1", "unpaired_electrons": 6, "carriers": "on or beside the defect", "lowest_of_the_charges_tried_at_fermi_levels": "above 2.54 eV and below 6.92 eV", "formation_energy_in_r2scan_ev": 5.57, "correction_included_in_hse06_ev": 0.22, "bonds_of_the_added_Eu": "O at 2.12, O at 2.12, O at 2.19, O at 2.21, O at 3.07 Å", "atoms_with_most_spin": [{"atom": "Eu108", "spin": 6.01}], "unpaired_electrons_tried_in_either_method": [6], "starts": {"HSE06": 1, "r²SCAN": 11}, "largest_force_ev_per_angstrom": 0.05, "relaxed_positions_of_atoms_that_moved_over_0.15_angstrom": {"O3": [5.71, 9.54, 1.44], "O4": [7.02, 10.61, 3.34], "O5": [1.02, 3.23, 7.87], "O6": [8.15, 8.64, 2.03], "O9": [11.08, 3.22, 9.85], "O11": [8.33, 3.6, 4.06], "O13": [8.08, 1.72, 7.44], "O15": [11.33, 5.03, 2.42], "O20": [8.29, 5.16, 6.18], "O21": [9.44, 11.03, 6.84], "O23": [4.29, 6.8, 4.47], "O25": [9.69, 1.51, 11.37], "O26": [4.18, 0.01, 2.46], "O27": [10.27, 4.1, 7.48], "O29": [9.82, 1.92, 5.49], "O30": [3.53, 3.04, 7.37], "O31": [10.7, 1.56, 7.91], "O35": [10.19, 9.53, 10.81], "O36": [11.54, 2.95, 0.81], "O40": [0.54, 9.06, 7.07], "O41": [2.74, 10.2, 10.36], "O43": [2.65, 10.4, 7.67], "O44": [5.43, 5.77, 2.12], "O45": [10.57, 4.88, 4.93], "O46": [3.64, 0.9, 8.98], "O47": [8.8, 8.82, 5.75], "O48": [8.61, 1.2, 3.25], "O50": [10.68, 8.23, 1.48], "O55": [0.68, 10.06, 0.51], "O56": [4.86, 9.86, 8.81], "O57": [6.99, 9.93, 7.41], "O58": [11.99, 7.0, 4.18], "O59": [6.29, 5.23, 4.43], "O63": [10.4, 6.66, 6.85], "O64": [10.75, 2.59, 3.21], "O65": [5.46, 1.26, 7.28], "O69": [5.11, 8.51, 6.36], "O70": [9.15, 9.08, 8.45], "Si75": [0.01, 3.46, 2.32], "Si78": [10.95, 5.92, 3.73], "Si79": [5.76, 8.96, 7.79], "Si81": [9.51, 1.19, 6.89], "Si83": [3.49, 10.69, 9.01], "Si84": [10.37, 2.98, 11.27], "Si87": [11.2, 3.06, 8.26], "Si89": [8.55, 9.67, 7.04], "Si90": [2.1, 8.99, 7.08], "Si97": [7.38, 4.33, 5.16], "Si98": [9.41, 2.39, 4.02], "Si106": [9.91, 5.25, 6.4], "Eu108": [10.93, 8.3, 5.61]}}, {"charge": "−2", "unpaired_electrons": 7, "carriers": "on or beside the defect", "lowest_of_the_charges_tried_at_fermi_levels": "above 6.92 eV", "formation_energy_in_r2scan_ev": 11.37, "correction_included_in_hse06_ev": 1.32, "bonds_of_the_added_Eu": "O at 2.27, O at 2.31, O at 2.37, O at 2.39, O at 3.02 Å", "atoms_with_most_spin": [{"atom": "Eu108", "spin": 6.94}], "unpaired_electrons_tried_in_either_method": [7], "starts": {"HSE06": 1, "r²SCAN": 10}, "largest_force_ev_per_angstrom": 0.013, "relaxed_positions_of_atoms_that_moved_over_0.15_angstrom": {"O3": [5.69, 9.53, 1.45], "O4": [6.99, 10.61, 3.33], "O5": [1.02, 3.24, 7.87], "O6": [8.13, 8.63, 2.03], "O7": [6.57, 3.23, 5.99], "O9": [11.05, 3.22, 9.82], "O11": [8.35, 3.56, 4.06], "O13": [8.11, 1.68, 7.44], "O15": [11.24, 4.97, 2.35], "O20": [8.33, 5.19, 6.14], "O21": [9.46, 10.96, 6.85], "O23": [4.34, 6.8, 4.5], "O25": [9.68, 1.49, 11.35], "O26": [4.16, 0.0, 2.48], "O27": [10.28, 4.11, 7.42], "O29": [9.83, 1.85, 5.47], "O30": [3.53, 3.03, 7.36], "O31": [10.72, 1.55, 7.88], "O32": [2.78, 7.79, 8.04], "O34": [2.37, 5.37, 7.02], "O35": [10.19, 9.54, 10.77], "O36": [11.54, 2.89, 0.78], "O40": [0.54, 9.1, 7.17], "O41": [2.75, 10.21, 10.35], "O42": [8.36, 11.13, 9.98], "O43": [2.73, 10.39, 7.65], "O44": [5.42, 5.78, 2.12], "O45": [10.6, 4.87, 4.89], "O46": [3.66, 0.9, 8.99], "O47": [8.67, 8.78, 5.71], "O48": [8.6, 1.19, 3.22], "O50": [10.65, 8.26, 1.46], "O55": [0.67, 10.06, 0.49], "O56": [4.89, 9.85, 8.85], "O57": [7.01, 9.94, 7.46], "O58": [12.15, 6.9, 4.0], "O59": [6.3, 5.17, 4.4], "O63": [10.47, 6.7, 6.79], "O64": [10.77, 2.53, 3.18], "O65": [5.48, 1.27, 7.28], "O69": [5.11, 8.54, 6.38], "O70": [9.13, 9.02, 8.45], "Si75": [-0.01, 3.44, 2.29], "Si78": [11.0, 5.91, 3.69], "Si79": [5.77, 8.97, 7.8], "Si81": [9.54, 1.13, 6.88], "Si83": [3.52, 10.68, 9.0], "Si84": [10.36, 2.96, 11.24], "Si85": [8.84, 9.57, 9.91], "Si87": [11.18, 3.07, 8.22], "Si89": [8.55, 9.6, 7.01], "Si90": [2.08, 8.99, 7.11], "Si93": [2.24, 10.4, 0.26], "Si97": [7.42, 4.33, 5.16], "Si98": [9.42, 2.35, 4.01], "Si101": [2.27, 6.3, 8.33], "Si106": [9.96, 5.32, 6.35], "Si107": [2.18, 3.77, 6.91], "Eu108": [11.0, 8.47, 5.39]}}], "notes_on_the_results": {"warnings": ["HSE06 often shares a hole between two O in silica, as at five of our six sites of Al there, where spin resonance finds it on one."]}}